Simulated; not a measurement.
{"formula": "TeSeO4", "space_group": "Cc", "property": "point defect", "of": {"defect": "Te vacancy"}, "method": {"name": "r²SCAN supercell at one k-point, searched from several starting structures in PBEsol, corrected for its size, and set against HSE06's band edges", "program": "VASP 6.6.1, with our DFT code for the band edges and the permittivity, and pydefect 0.10.1 for the correction", "known_error": "This sort of defect wasn't checked systematically, but donors' levels deeper than 0.1 eV were 0.4 eV from measured ones on average, and anion vacancies' 0.6 eV; formation energies were 0.5 eV off for Schottky and Frenkel pairs, nearly all in halides, and a like calculation of neutral oxygen vacancies was 0.8 eV off."}, "notes": ["The band edges are HSE06's, by our DFT code, 4.2 eV apart. Aligned by the mean electrostatic potential, HSE06's valence-band top lies 0.49 eV below r²SCAN's, and its conduction-band bottom 0.32 eV above r²SCAN's, whose gap is 3.39 eV with the supercell's settings. These values leave out spin–orbit coupling, which narrows the ground state's gap by 0.13 eV. Unless it is said below, a deep level stays put while those edges move, so its depth changes by that edge's shift.", "Only the nearest neighbours are listed, so longer bonds may be left out.", "The remaining notes are on the crystal's structure and ground state.", "The gap in r²SCAN is typically 20 to 30% too narrow, by our tests.", "With spin–orbit coupling a gap in r²SCAN is usually too narrow, so it needn't be nearer the real one than the gap without."], "caution": "Some of these results are doubtful; see the notes after them.", "values": {"stable_charges": null, "transition_levels": null, "formation_energy_with_fermi_level_at_valence_band_top_eV": null, "formation_energy_with_fermi_level_in_mid_gap_eV": null}, "structure": {"cell": {"a": 8.078, "b": 12.558, "c": 4.462, "beta": 123.4}, "sites": [["Te", "4a", 0, 0.1107, 0], ["Se", "4a", 0.0014, 0.3777, 0.2583], ["O", "4a", 0.1881, 0.3902, 0.1809], ["O", "4a", 0.3146, 0.1068, 0.3123], ["O", "4a", 0.498, 0.4528, 0.885], ["O", "4a", 0.4988, 0.2544, 0.8238]], "relaxed_in": "r²SCAN", "starting_structure": "a measured one from the Crystallography Open Database"}, "ground_state": {"method": "r²SCAN", "program": "our DFT code", "energy_above_hull_meV_per_atom": 0, "magnetic_order": "none"}, "notes_on_the_results": {"notes": ["Charges from +4 to −4 were calculated, in a supercell of 60 atoms whose images lie 9.8 Å apart. There, at one mean-value k-point, away from Γ, VASP relaxed 55 defect structures with PBEsol, and then, with r²SCAN, the best at each charge that the defect held. A relaxation stops, often at its first step in the second functional, once it is predicted to gain under 4 meV more in the first or 8 meV in the second, and that gain is counted. One that runs out of steps may have up to 50 meV left. The size correction (after Kumagai and Oba) uses a static permittivity taken as 7 to 165 by axis. In our DFT code's perturbation theory with r²SCAN a polar vibration is too near zero in frequency to fix the permittivity, and that vibration is taken as real and very soft. Of two sites it is on the one that is lowest at a charge of −4, by 0.00 eV in PBEsol. Its other charges were started only there, and on another site its levels may differ.", "The defect's levels aren't settled, since at a charge of +4, +3, 0 and −2 the whole cell rearranged. Started from the same rearrangement, the perfect supercell gains nothing that matters in PBEsol, so the rearrangement is the defect's own, and reaches too far for this cell.", "The study goes on without counting those runs of the defect, so none of the numbers below is settled. That leaves no calculated state at a charge of +4 and +3, though one there may be stable. It may lie far lower, so any formation energy below may be far too high, and any charge beyond those that were calculated is a guess. As the Fermi level rises through the gap, the defect's charge goes from +2 to 0, then −2, then −4. (+2/0) isn't settled: at a charge of +1, its electron might trap itself in so polar a crystal, and no distortion that would trap it was calculated. Whatever that state's energy, the charges +2 and 0 cross 0.84 eV above the valence-band top and 3.35 eV below the conduction-band bottom. The charge of 0 may not be stable at all, since the state at a charge of +1 may lie lower. (0/−2) lies 1.23 eV above the valence-band top and 2.96 eV below the conduction-band bottom. It takes more than one electron at once (negative U), and there the charge −1 lies 0.29 eV higher. (−2/−4) isn't settled: at a charge of −3, not every starting structure settled in the search for a distortion that traps its hole. Whatever that state's energy, the charges −2 and −4 cross 1.26 eV above the valence-band top and 2.93 eV below the conduction-band bottom. The charge of −2 may not be stable at all, since the state at a charge of −3 may lie lower.", "At a charge of −4, its 5 nearest O (at first 1.90 to 2.23 Å away) move by 0.1 to 0.5 Å outwards. At a charge of −2, one O atom nearby moves 1.0 Å, and then has 1 O at 1.45 Å, while 3 other O atoms move 0.5 to 0.8 Å. At a charge of 0, one O atom nearby moves 2.1 Å, into the empty site, and then has 2 O at 1.42 to 1.46 Å. At a charge of +2, one O atom nearby moves 2.1 Å, into the empty site, and then has 2 O at 1.41 to 1.46 Å, while one other O atom moves 1.1 Å.", "Formation energy, not settled: 2.15 eV with the Fermi level in mid-gap (3.87 eV at the valence-band top and −6.24 eV at the conduction-band bottom), under the conditions of growth that favour the defect most, with a chemical potential, counted from the element at 0 K, of −1.00 eV for Te, in equilibrium with O₂ gas at 1000 K and 1 bar and elemental Se. Under the conditions that favour it least, it costs 0.02 eV more. Where the energy is below zero, the defect would form until it had moved the Fermi level.", "At a charge of 0 the defect can capture an electron from the conduction-band bottom, which frees 2.67 eV. Its luminescence isn't settled, since its levels aren't, so these numbers are only for information. The atoms then rearrange, by 17.1 amu^½ Å in mass-weighted distance, and give 2.62 eV to phonons, so the emission peaks at 0.05 eV. Of that relaxation, 0.23 eV is the correction for the cell's size, mostly for the ions' polarisation beyond it. The motion and its forces are only those within the cell. An atom moves by 1.5 Å or more, so that distance is too long if a like site lies nearer. By the forces that set off that motion, the phonons' mean energy is 18 meV, and so the Huang–Rhys factor is 148. That makes the band 0.51 eV wide at half its height in the cold, and 0.88 eV at 300 K. The two states' parabolas cross 0.00 eV up, which is the classical barrier to capture without light. Any error in HSE06's gap passes into these energies. This capture is at the level (0/−1), 1.52 eV above the valence-band top and 2.67 eV below the conduction-band bottom. That isn't among the levels above, since the state at a charge of −1 misses being stable by 0.29 eV where it comes nearest. In that state, with one unpaired electron and 69% of the atoms' spin on four O and one Te, one O atom nearby moves 1.2 Å, and then has 1 Se at 1.64 Å, while 2 other O atoms move 0.8 to 0.9 Å, and two O have formed a bond of 1.42 Å.", "At a charge of +4, +3, +2, 0 and −2 at least one starting structure didn't settle, or rearranged the whole cell, and is left out. At a charge of −2 or above, the vacancy's holes can bond the anions around it in many ways. So further starting structures brought those anions together, or moved one towards the empty site. The most promising new structures, if any, were also relaxed in r²SCAN, and count where it finds them clearly lower. A still lower one isn't ruled out. Not every starting structure settled in the search for a distortion that traps a hole at a charge of −4, so a lower state at a charge of −3 may have been missed.", "These further numbers aren't settled. States at a charge of +4, 0 and −2 aren't counted, since the whole cell rearranged. If they are counted, then by r²SCAN's own states, at +4, +2, 0, −1, −2 and −4, (+4/+2) lies 0.39 eV above the valence-band top, (+2/0) lies 0.74 eV above the valence-band top, (0/−2) lies 0.92 eV above the valence-band top and (−2/−4) lies 1.67 eV above the valence-band top. At a charge of −3 the search for a trapped hole found one that is bound by 1.31 eV, but only 25% of it lies on its leading atom. The distortion that traps the hole costs 0.95 eV, so that its light would peak at 1.93 eV. With a calculated band mass of 0.53 free-electron masses, a hydrogen-like model would bind the electron at a charge of +1 by roughly 0.042 eV. With a calculated band mass of 1.5 free-electron masses, a hydrogen-like model would bind the hole at a charge of −3 by roughly 0.47 eV, though it doesn't hold for so tight an orbit.", "The remaining notes are on the crystal's structure and ground state.", "The crystal's structure is within 0.1 Å of space group Ima2.", "The crystal's relaxation began in space group P1 with 12 atoms in the primitive cell, and ended within 0.03 Å of the higher symmetry of space group Cc."]}, "run_times": {"this_property": ["Our DFT code, r²SCAN single point (12 atoms, 45 k-points): 9 s on 4 vCPUs (AMD EPYC).", "Our DFT code, r²SCAN single point (12 atoms, 210 k-points): 10 s on 16 vCPUs (AMD EPYC).", "Our DFT code, HSE06 single point with band energies (12 atoms, 45 k-points, bands at 6 k-points): 77 s on 16 vCPUs (AMD EPYC).", "Our DFT code, r²SCAN single point with band energies (12 atoms, 112 k-points, bands at 4 k-points): 23 s on 4 vCPUs (AMD EPYC).", "Our DFT code, r²SCAN DFPT Γ-point phonons, permittivity and Born charges with their ground state (12 atoms, 45 k-points, 256-point k-mesh for the density and further k-points of its own for the field's response): 62 s on 16 vCPUs (AMD EPYC).", "Our DFT code, r²SCAN DFPT Γ-point phonons with their ground state (12 atoms, 200 k-points): 77 s on 16 vCPUs (AMD EPYC).", "pydefect, finite-size charge corrections, 55 runs: 2 to 13 s each on 4 vCPUs, summing to 3.0 min.", "Its runs, timed or not, include those on the perfect crystal, and any on an element, but not those behind its hull of competing phases."]}}